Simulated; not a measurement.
{"formula": "K2TeBr2Cl4", "space_group": "I4/m", "property": "electric field gradients and quadrupole couplings", "method": {"name": "r²SCAN+rVV10", "program": "dft", "known_error": "In our tests on 74 crystals, 83 quadrupole couplings of various elements lay typically 10% from the measured ones, and within 25% four times in five, though small ones can be far off."}, "notes": ["The gradients are for atoms at rest. Vzz is the tensor's principal value of largest size. A coupling is the size of eQVzz/h, for the isotope's tabulated quadrupole moment Q (Stone, IAEA, INDC(NDS)-0833, 2021).", "Spin–orbit coupling is left out, which can move the gradients at and beside Te. In our tests it moved some heavy elements' by next to nothing, and Bi's in Bi₂Se₃ by over half.", "The remaining notes are on the crystal's structure and ground state.", "The gap of a halide in r²SCAN+rVV10 is typically 25 to 35% too narrow, by our tests.", "With spin–orbit coupling a gap in r²SCAN+rVV10 is usually too narrow, so it needn't be nearer the real one than the gap without."], "values": {"sites": {"K": {"Vzz_1e21_V_per_m2": -0.85, "asymmetry": 0.0, "isotope": "39K", "quadrupole_coupling_size_MHz": 1.23, "highest_NQR_line_MHz": 0.616}, "Te": {"Vzz_1e21_V_per_m2": -7.47, "asymmetry": 0.0}, "Br": {"Vzz_1e21_V_per_m2": 33.5, "asymmetry": 0.0, "isotope": "79Br", "quadrupole_coupling_size_MHz": 250, "highest_NQR_line_MHz": 125}, "Cl": {"Vzz_1e21_V_per_m2": 16.0, "asymmetry": 0.11, "Vzz_axis": "at right angles to c (towards a neighbouring Te)", "isotope": "35Cl", "quadrupole_coupling_size_MHz": 31.6, "highest_NQR_line_MHz": 15.9}}}, "structure": {"cell": {"a": 7.058, "c": 10.682}, "sites": [["K", "4d", 0, 0.5, 0.25], ["Te", "2a", 0, 0, 0], ["Br", "4e", 0, 0, 0.2542], ["Cl", "8h", 0.1863, 0.3088, 0]], "relaxed_in": "r²SCAN+rVV10", "starting_structure": "a calculated one, made by putting other elements into a structure from the Materials Project or the Crystallography Open Database and relaxing it with the learned potential PET-OMat"}, "ground_state": {"method": "r²SCAN+rVV10", "program": "dft", "energy_above_hull_meV_per_atom": 4, "magnetic_order": "none"}, "notes_on_the_results": {"notes": ["Among the atoms of Cl, Vzz lies along 2 different directions.", "By Löwdin's projections, Cl's p orbital along the axis of Vzz holds 1.62 electrons, and the two across it 1.94 each on average. These counts move charge from anions to cations, so they compare only between sites with like neighbours, and to about 0.03 electron. In our tests such counts followed large changes of a gradient, but not always those of about 10%."]}, "run_times": {"this_property": ["r²SCAN+rVV10 single point with electric field gradients (9 atoms, 144 k-points): 14 s on 4 vCPUs (Intel Xeon).", "r²SCAN+rVV10 single point (9 atoms, 144 k-points): 19 s on 4 vCPUs (Intel Xeon).", "Together these used 2.2 vCPU-minutes."]}}